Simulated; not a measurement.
{"formula": "ZnSe", "space_group": "F-43m", "property": "a dopant's or impurity's charge states, levels and formation energy", "of": {"defect": "W on Zn's site"}, "series": ["Guests on Zn's site in ZnSe (F-43m)", "W on Zn's site in different crystals"], "results": {"r²SCAN": {"method": {"name": "r²SCAN supercell at one k-point, searched from several starting structures in PBEsol, corrected for its size, and set against HSE06's band edges, with the energies of the states that are stable or nearly so from a larger supercell of 128 atoms", "program": "VASP 6.6.1 for the supercells and the alignment of the band edges, and our DFT code for the host's permittivities, gap in HSE06 and competing phases, with our own scripts for the search, the relaxations and the size correction", "known_error": "As it's run here, against 33 measured levels of 4d and 5d metals on a site (21 in Si or Ge), this method was 0.18 eV off on average, or 14% of the gap (35% at worst), and mostly too high, where guessing mid-gap is 26% off. Any that it didn't find in the gap (5) count as at its edge. That passed our mark. The tests of the method as it's run here weren't blind: the calculation, and our rules for which values count, were refined after results on those cases had been seen, though nothing was fitted to them. Formation energies were checked only for 8 interstitial 3d metals in Si, and were 0.43 eV (16%) from measured ones on average, and mostly too low.", "formation_energies": "They are VASP's, all lowered by 0.07 eV, which is our DFT code's difference from it on single points at a charge of +2, each with its own elements. That is because VASP's PAW files here are lighter."}, "values": {"host_band_gap_in_HSE06_eV": 2.42, "stable_charges": [2, 1, 0], "transition_levels": [{"charges": "+2/+1", "above_valence_band_eV": 1.26, "below_conduction_band_eV": 1.16}, {"charges": "+1/0", "above_valence_band_eV": 1.97, "below_conduction_band_eV": 0.46}], "formation_energy_with_fermi_level_at_valence_band_top_eV": {"+4": 1.52, "+3": 1.11, "+2": 0.93, "+1": 2.19, "0": 4.15, "-1": 6.76}, "formation_energy_with_fermi_level_in_mid_gap_eV": 3.35, "growth_for_these_energies": {"favours_the_defect": "most", "chemical_potentials_from_elements_at_0_K_eV": {"W": 0.0, "Zn": -0.79}, "in_equilibrium_with": ["elemental W", "solid WSe₂ from the Materials Project"]}, "unpaired_electrons": {"+2": 2, "+1": null, "0": null}, "capture_of_a_carrier": {"charge_before": 1, "captures": "hole", "zero_phonon_line_eV": 1.26, "relaxation_energy_eV": 0.43, "mean_phonon_energy_meV": 22, "huang_rhys_factor": 19.8, "classical_barrier_to_nonradiative_capture_eV": 0.4, "emission_peak_if_radiative_eV": 0.83, "emission_width_at_300_K_eV": 0.36}}, "bader_charges": {"method": "Bader's partition of r²SCAN's density in our DFT code, on VASP's structures and spins, in units of e. They are usually much smaller than formal charges.", "by_the_cell's_charge": {"+2": {"guest": 1.38, "atom_that_it_replaces": 0.84, "nearest_neighbours": [{"element": "Se", "count": 4, "mean_charge": -0.76, "in_the_perfect_crystal": -0.84}]}, "+1": {"guest": 1.2, "atom_that_it_replaces": 0.84, "nearest_neighbours": [{"element": "Se", "count": 4, "mean_charge": -0.81, "in_the_perfect_crystal": -0.84}]}, "0": {"guest": 0.95, "atom_that_it_replaces": 0.84, "nearest_neighbours": [{"element": "Se", "count": 4, "mean_charge": -0.86, "in_the_perfect_crystal": -0.84}]}}}, "second_code": {"method": "Our DFT code repeated the stable states in r²SCAN as single points on VASP's structures and spins, with its own PAW files and its own energies of the elements. It then searched each for a lower electronic state, with the spin free and the atoms held. The structures, the band edges, any change in a larger supercell and any hydrogen-like estimate are taken from the first calculation, so those aren't checked.", "levels_above_valence_band": {"(+2/+1)": {"VASP_eV": 1.26, "dft_eV": 1.26, "difference_as_percent_of_the_gap": 0.0}, "(+1/0)": {"VASP_eV": 1.97, "dft_eV": 1.98, "difference_as_percent_of_the_gap": 0.5}}, "formation_energy_from_the_elements_in_mid_gap": {"VASP_eV": 4.21, "dft_eV": 4.13, "difference_as_percent": -1.8}, "search_by_charge": {"+2": "It found no state more than 0.05 eV lower.", "+1": "It found no state more than 0.05 eV lower.", "0": "It found no state more than 0.05 eV lower."}}}, "HSE06": {"method": {"name": "HSE06 supercell at one k-point, with the atoms relaxed from where r²SCAN left them after a search in PBEsol, and corrected for its size, with r²SCAN's changes of energy in a larger supercell of 128 atoms", "program": "Our DFT code, after the semilocal runs in VASP 6.6.1, with our own scripts for the search, the relaxations and the size correction", "known_error": "As it's run here, against 33 measured levels of 4d and 5d metals on a site (21 in Si or Ge), this method was 0.12 eV off on average, or 10% of the gap (32% at worst), and mostly too high, where guessing mid-gap is 26% off. Any that it didn't find in the gap (6) count as at its edge. That passed our mark. The tests of the method as it's run here weren't blind: the calculation, and our rules for which values count, were refined after results on those cases had been seen, though nothing was fitted to them."}, "values": {"host_band_gap_eV": 2.42, "stable_charges": [2, 1, 0], "transition_levels": [{"charges": "+2/+1", "above_valence_band_eV": 1.14, "below_conduction_band_eV": 1.28}, {"charges": "+1/0", "above_valence_band_eV": 1.9, "below_conduction_band_eV": 0.52}], "capture_of_a_carrier": {"charge_before": 2, "captures": "electron", "zero_phonon_line_eV": 1.28, "relaxation_energy_eV": 0.38, "mean_phonon_energy_meV": 22, "huang_rhys_factor": 17.0, "classical_barrier_to_nonradiative_capture_eV": 0.55, "emission_peak_if_radiative_eV": 0.91, "emission_width_at_300_K_eV": 0.34}}}, "DD-RSH-CAM": {"method": {"name": "DD-RSH-CAM supercell at one k-point, with the atoms relaxed from where r²SCAN left them after a search in PBEsol, and corrected for its size, with r²SCAN's changes of energy in a larger supercell of 128 atoms", "program": "Our DFT code, after the semilocal runs in VASP 6.6.1, with our own scripts for the search, the relaxations and the size correction", "known_error": "As it's run here, against 31 measured levels of 4d and 5d metals on a site (21 in Si or Ge), this method was 0.17 eV off on average, or 13% of the gap (32% at worst), and mostly too high, where guessing mid-gap is 25% off. Any that it didn't find in the gap (6) count as at its edge. That passed our mark. It gave no value for 2 more. The tests of the method as it's run here weren't blind: the calculation, and our rules for which values count, were refined after results on those cases had been seen, though nothing was fitted to them."}, "values": {"host_band_gap_eV": 3.08, "stable_charges": [2, 1, 0, -1], "transition_levels": [{"charges": "+2/+1", "above_valence_band_eV": 1.35, "below_conduction_band_eV": 1.73}, {"charges": "+1/0", "above_valence_band_eV": 2.18, "below_conduction_band_eV": 0.9}, {"charges": "0/-1", "above_valence_band_eV": 2.95, "below_conduction_band_eV": 0.13}], "capture_of_a_carrier": {"charge_before": 2, "captures": "electron", "zero_phonon_line_eV": 1.73, "relaxation_energy_eV": 0.4, "mean_phonon_energy_meV": 22, "huang_rhys_factor": 18.0, "classical_barrier_to_nonradiative_capture_eV": 1.1, "emission_peak_if_radiative_eV": 1.33, "emission_width_at_300_K_eV": 0.35}}}}, "agreement": "The functionals r²SCAN, HSE06 and DD-RSH-CAM agree that this defect can turn positive (a donor level), but not on whether it can also turn negative (an acceptor level): in r²SCAN and HSE06 it is stable at a charge of +2, +1 and 0; in DD-RSH-CAM at +2, +1, 0 and −1. A level counts here however deep it is, and needn't dope the crystal. Of the levels that can be compared, (+1/0) differs most: r²SCAN, HSE06 and DD-RSH-CAM put it 81%, 79% and 71% of the way up their gaps, and differ by 10% of the gap. These results aren't independent: the hybrids start from r²SCAN's structures and spins, or from each other's, and try no other charge, and r²SCAN takes HSE06's band edges.", "formation_energy_from_the_elements_in_mid_gap": {"about": "The guest comes from its element at 0 K, and any atom that it replaces returns to its own, so no compound limits their chemical potentials. The Fermi level is in the middle of HSE06's gap, and each method has its own lowest charge there. The elements have r²SCAN's structures and magnetic orders in each method, but for weak moments and moves worth under 0.05 eV, and any change that r²SCAN found in a larger supercell is added in each. Unless it's noted otherwise, the r²SCAN and rev-vdW-DF2 values are VASP's, shifted by our DFT code's difference from it on single points in r²SCAN. The HSE06 value comes from the same code and supercells as its levels, with no dispersion forces. The rev-vdW-DF2 value comes from single points in VASP on r²SCAN's structures and spins, at each charge within 0.5 eV of the lowest in r²SCAN. HSE06's and rev-vdW-DF2's formation energies haven't been checked against measurements. The charge in mid-gap is +2 in r²SCAN, +1 in HSE06, +2 in rev-vdW-DF2. HSE06's value rests on elemental W, and a hybrid is poorly suited to a metal with partly filled d bands.", "r²SCAN": {"program": "VASP, shifted towards our DFT code", "charge": 2, "energy_eV": 4.13}, "HSE06": {"program": "our DFT code", "charge": 1, "energy_eV": 4.25, "by_charge_with_fermi_level_at_valence_band_top_eV": {"+2": 1.9, "+1": 3.04, "0": 4.94}}, "rev-vdW-DF2": {"program": "VASP, shifted towards our DFT code", "charge": 2, "energy_eV": 4.24}, "agreement": {"on_the_sign": "they agree", "spread_eV": 0.12, "spread_as_percent_of_the_mean_size": 3}}, "explaining_quantities": {"about": "These are for the first supercell, and the charges that came out stable, except those whose energy is only an estimate. Each functional relaxes from the last one's structure, and stops once it's predicted to gain under 8 meV more (16 in r²SCAN, after its first step), so distances may be a few hundredths of an Å off its own minimum, or still the last one's. One k-point can split bonds that should be equal, by as much as 6% for a soft centre in a narrow gap, and so a splitting of that size doesn't show a real distortion. A guest's move off its site may be false too. Orbitals are Kohn–Sham ones at the supercell's one k-point, which misses the band edges, and count from that functional's own valence-band top with no correction for the cell's charge, so they aren't transition levels. The nearest atoms needn't all be bonded.", "host_band_edges_on_r²SCAN's_structure_with_the_mean_potentials_aligned": {"r²SCAN": {"valence_band_top_eV": 0.0, "conduction_band_bottom_eV": 1.86}, "HSE06": {"valence_band_top_eV": -0.34, "conduction_band_bottom_eV": 2.08}}, "host_static_permittivity_in_r²SCAN_principal_values": [9.5, 9.5, 9.5], "r²SCAN": {"moments_and_shares": "within VASP's atomic spheres", "nearest_atoms_of_the_replaced_atom_Å": {"Se": [2.45, 2.45, 2.46, 2.46]}, "by_charge": {"+2": {"nearest_atoms_Å": {"Se": [2.44, 2.45, 2.45, 2.45]}, "guest_off_its_site_Å": 0.05, "largest_move_of_a_host_atom_Å": 0.12, "the_cell's_moment_μB": 2, "moment_on_the_guest_μB": 1.61, "highest_filled_orbital": {"eV": 0.02, "percent_on_the_guest": 54}, "lowest_empty_orbital": {"eV": 1.52, "percent_on_the_guest": 66}}, "+1": {"is_settled": false, "nearest_atoms_Å": {"Se": [2.48, 2.48, 2.49, 2.49]}, "guest_off_its_site_Å": 0.1, "largest_move_of_a_host_atom_Å": 0.14, "the_cell's_moment_μB": 3, "moment_on_the_guest_μB": 2.3, "highest_filled_orbital": {"eV": 1.14, "percent_on_the_guest": 66}, "lowest_empty_orbital": {"eV": 1.87, "percent_on_the_guest": 66}}, "0": {"is_settled": false, "nearest_atoms_Å": {"Se": [2.51, 2.52, 2.55, 2.55]}, "guest_off_its_site_Å": 0.01, "largest_move_of_a_host_atom_Å": 0.11, "the_cell's_moment_μB": 4, "moment_on_the_guest_μB": 2.92, "highest_filled_orbital": {"eV": 1.76, "percent_on_the_guest": 70}, "lowest_empty_orbital": {"eV": 2.23, "percent_on_the_guest": 69}}}}, "HSE06": {"moments_and_shares": "Hirshfeld's and Voronoi's, in our DFT code", "nearest_atoms_of_the_replaced_atom_Å": {"Se": [2.45, 2.45, 2.46, 2.46]}, "by_charge": {"+2": {"nearest_atoms_Å": {"Se": [2.43, 2.43, 2.43, 2.43]}, "guest_off_its_site_Å": 0.05, "largest_move_of_a_host_atom_Å": 0.12, "the_cell's_moment_μB": 2, "moment_on_the_guest_μB": 1.53, "highest_filled_orbital": {"eV": -0.05, "percent_on_the_guest": 36}, "lowest_empty_orbital": {"eV": 2.11, "percent_on_the_guest": 48}}, "+1": {"no_atom_moved_in_this_functional": true, "nearest_atoms_Å": {"Se": [2.48, 2.48, 2.49, 2.49]}, "guest_off_its_site_Å": 0.1, "largest_move_of_a_host_atom_Å": 0.14, "the_cell's_moment_μB": 3, "moment_on_the_guest_μB": 2.28, "highest_filled_orbital": {"eV": 1.06, "percent_on_the_guest": 49}, "lowest_empty_orbital": {"eV": 2.48, "percent_on_the_guest": 50}}, "0": {"nearest_atoms_Å": {"Se": [2.52, 2.53, 2.55, 2.55]}, "guest_off_its_site_Å": 0.04, "largest_move_of_a_host_atom_Å": 0.12, "the_cell's_moment_μB": 4, "moment_on_the_guest_μB": 2.99, "highest_filled_orbital": {"eV": 1.7, "percent_on_the_guest": 54}, "lowest_empty_orbital": {"eV": 2.91, "percent_on_the_guest": 53}}}}, "DD-RSH-CAM": {"moments_and_shares": "Hirshfeld's and Voronoi's, in our DFT code", "nearest_atoms_of_the_replaced_atom_Å": {"Se": [2.45, 2.45, 2.46, 2.46]}, "by_charge": {"+2": {"nearest_atoms_Å": {"Se": [2.43, 2.43, 2.43, 2.43]}, "guest_off_its_site_Å": 0.05, "largest_move_of_a_host_atom_Å": 0.11, "the_cell's_moment_μB": 2, "moment_on_the_guest_μB": 1.58, "highest_filled_orbital": {"eV": -0.15, "percent_on_the_guest": 26}, "lowest_empty_orbital": {"eV": 2.56, "percent_on_the_guest": 48}}, "+1": {"nearest_atoms_Å": {"Se": [2.48, 2.48, 2.48, 2.49]}, "guest_off_its_site_Å": 0.12, "largest_move_of_a_host_atom_Å": 0.16, "the_cell's_moment_μB": 3, "moment_on_the_guest_μB": 2.33, "highest_filled_orbital": {"eV": 1.02, "percent_on_the_guest": 47}, "lowest_empty_orbital": {"eV": 2.98, "percent_on_the_guest": 49}}, "0": {"nearest_atoms_Å": {"Se": [2.52, 2.52, 2.55, 2.55]}, "guest_off_its_site_Å": 0.03, "largest_move_of_a_host_atom_Å": 0.12, "the_cell's_moment_μB": 4, "moment_on_the_guest_μB": 3.03, "highest_filled_orbital": {"eV": 1.74, "percent_on_the_guest": 52}, "lowest_empty_orbital": {"eV": 3.43, "percent_on_the_guest": 52}}, "-1": {"nearest_atoms_Å": {"Se": [2.53, 2.53, 2.63, 2.64]}, "guest_off_its_site_Å": 0.31, "largest_move_of_a_host_atom_Å": 0.26, "the_cell's_moment_μB": 5, "moment_on_the_guest_μB": 3.63, "highest_filled_orbital": {"eV": 2.34, "percent_on_the_guest": 55}, "lowest_empty_orbital": {"eV": 4.2, "percent_on_the_guest": 2}}}}}, "structure": {"host": {"relaxed_in": "r²SCAN", "relaxed_by": "our DFT code", "cell": {"a": 5.667}, "sites": [["Zn", "4a", 0, 0, 0], ["Se", "4c", 0.25, 0.25, 0.25]], "starting_structure": "a measured one from the Crystallography Open Database"}, "defect_in_r²SCAN": {"supercell_vectors_Å": [[-8.5, 0.0, 8.5], [0.0, 8.5, 8.5], [-8.5, 8.5, 0.0]], "the_16_nearest_atoms_from_the_guest_by_charge_Å": {"+2": [["Se", -1.4, 1.44, -1.39], ["Se", 1.39, 1.45, 1.39], ["Se", 1.43, -1.39, -1.43], ["Se", -1.44, -1.39, 1.42], ["Zn", 2.89, -2.85, 0.06], ["Zn", 0.06, -2.85, 2.89], ["Zn", -0.07, -2.85, -2.9], ["Zn", -2.9, -2.85, -0.08], ["Zn", 2.89, -0.01, 2.88], ["Zn", -2.9, 0.12, 2.89], ["Zn", -2.9, -0.02, -2.89], ["Zn", 2.89, 0.13, -2.9], ["Zn", 2.88, 2.94, -0.09], ["Zn", -0.08, 2.94, 2.88], ["Zn", -2.89, 2.94, 0.08], ["Zn", 0.07, 2.94, -2.89]], "+1, not settled": [["Se", 1.43, -1.49, -1.38], ["Se", -1.38, -1.49, 1.43], ["Se", 1.51, 1.27, 1.51], ["Se", -1.49, 1.31, -1.5], ["Zn", -2.86, 2.77, 0.04], ["Zn", 0.04, 2.77, -2.87], ["Zn", 2.88, 2.75, 0.0], ["Zn", 0.0, 2.75, 2.89], ["Zn", -2.84, -0.05, 2.88], ["Zn", 2.88, -0.05, -2.84], ["Zn", -2.83, -2.93, -0.01], ["Zn", -0.01, -2.93, -2.84], ["Zn", -2.9, -0.17, -2.9], ["Zn", 2.87, -2.93, 0.05], ["Zn", 0.06, -2.94, 2.88], ["Zn", 2.92, -0.16, 2.93]], "0, not settled": [["Se", -1.41, -1.51, 1.42], ["Se", 1.41, -1.52, -1.42], ["Se", -1.48, 1.46, -1.48], ["Se", 1.47, 1.46, 1.49], ["Zn", 2.82, -0.03, -2.82], ["Zn", -2.82, -0.02, 2.82], ["Zn", -2.84, -0.02, -2.85], ["Zn", 2.84, 2.85, 0.0], ["Zn", 2.84, -0.02, 2.85], ["Zn", -2.84, 2.85, 0.0], ["Zn", 0.0, 2.85, -2.85], ["Zn", -0.01, 2.85, 2.85], ["Zn", -2.85, -2.87, -0.02], ["Zn", 2.85, -2.87, 0.02], ["Zn", -0.03, -2.87, -2.85], ["Zn", 0.02, -2.87, 2.85]]}}}, "notes": {"on all the methods": ["Charges from +4 to −2 were calculated, in a supercell of 54 atoms whose images lie 12.0 Å apart. There, at one mean-value k-point, away from Γ, VASP relaxed 46 defect structures with PBEsol, and then, with r²SCAN, the best at each charge that the defect held. A relaxation stops, often at its first step in the second functional, once it is predicted to gain under 4 meV more in the first or 8 meV in the second (16 after its first step), and that gain is counted. One that runs out of steps may have up to 50 meV left. The size correction (after Kumagai and Oba) uses a static permittivity of 9.5. Of the structures in PBEsol, 16 began from random distortions, at charges of +3, +2, +1 and 0. Where PBEsol left other forms near the best there, the lowest few were relaxed in r²SCAN too. That stage found no clearly lower state that is counted. Afterwards the best structure was relaxed again in r²SCAN with another net moment: 4 μB at 0 and 5 μB at −1. Such starting structures were picked by the spins that a hybrid or a second code had found in a first pass, by close d orbitals, or by the next charge's new spin. That gave a lower state, in the first supercell by 0.04 eV at 0 (from 0 to 4 μB) and 0.31 eV at −1 (from 1 to 5 μB).", "Only the nearest neighbours are listed, so longer bonds may be left out.", "Every value leaves out spin–orbit coupling, which in r²SCAN narrows the host's gap by 0.12 eV (7%). It is strong in the 5d shell of W, so any level or spin that involves that shell is less sure.", "The host was relaxed with its symmetry kept. On a coarser k-mesh that both codes took, VASP's gap with the supercell's PAW files differs from our DFT code's in HSE06 by −0.020 eV (−0.8%), and in DD-RSH-CAM by −0.033 eV (−1.1%).", "DD-RSH-CAM's share of exact exchange comes from the electronic permittivity in r²SCAN, and wasn't made self-consistent. Fitted to the screening in the random-phase approximation on r²SCAN's bands, its inverse range is 1.23 Å⁻¹.", "The search can still miss a lower structure. In 91 settled defects of a random sample, twelve further random starting structures at each charge that they held lowered the least energy at some Fermi level by over 0.1 eV in 11, in r²SCAN's first supercell. The median of those falls was 0.4 eV (17% of the gap), and the largest 1.9 eV. Counting unstable charges too, 27 of 424 states fell by over 0.1 eV. This record's values include no such further random structures.", "To scale any error here, 0.1 eV is 4.1% of this crystal's gap in HSE06. The tests and other runs of ours that the methods' notes cite mostly used earlier builds of the programs."], "on r²SCAN": ["Aligned by the mean electrostatic potential, HSE06's valence-band top lies 0.34 eV below r²SCAN's, and its conduction-band bottom 0.22 eV above r²SCAN's, whose gap is 1.86 eV with the supercell's settings. Unless it is said below, a deep level stays put while those edges move, so its depth changes by that edge's shift.", "With r²SCAN, VASP also relaxed the states that are stable or nearly so in a larger supercell, of 128 atoms whose images lie 16.0 Å apart, and corrected them likewise. That changed their energies by −0.01 eV at +3, +0.04 eV at +2, +0.08 eV at +1, +0.06 eV at 0 and −0.04 eV at −1. The results include those changes, while the structures and the relaxation that follows a capture are the first cell's. Any other charge takes the change of the nearest one that was repeated. Counting from the valence-band top, the first cell alone gave (+2/+1) at 1.23 eV; (+1/0) at 1.98 eV.", "No negative state was found to be stable in the gap (though the crossing (0/−1) lies only 0.19 eV inside the conduction band).", "At a charge of +2, with two unpaired electrons and 90% of the atoms' spin on one W, it has 4 Se at 2.45 Å, where Zn had 4 Se at 2.45 Å. At a charge of +1, with three unpaired electrons and 89% of the atoms' spin on one W, it has 4 Se at 2.49 Å, where Zn had 4 Se at 2.45 Å. At a charge of 0, with four unpaired electrons and 89% of the atoms' spin on one W, it has 4 Se at 2.51 to 2.55 Å, where Zn had 4 Se at 2.45 Å.", "At a charge of +1 the defect can capture a hole from the valence-band top, which frees 1.26 eV. The atoms then move, by 3.6 amu^½ Å in mass-weighted distance, and give 0.43 eV to phonons, so the emission peaks at 0.83 eV. Of that relaxation, 0.14 eV is the correction for the cell's size, mostly for the ions' polarisation beyond it. The motion and its forces are only those within the cell. By the forces that set off that motion, the phonons' mean energy is 22 meV, and so the Huang–Rhys factor is 20. That makes the band 0.23 eV wide at half its height in the cold, and 0.36 eV at 300 K. The two states' parabolas cross 0.40 eV up, which is the classical barrier to capture without light. Any error in HSE06's gap passes into these energies. Stiff modes rule the phonons' mean energy, so the Huang–Rhys factor is a lower bound. This isn't the light of a transition within W's own d or f shells, which wasn't calculated. In our tests of an earlier version of this method in GaN, emission peaks were 0.15 to 0.9 eV too low, or 4 to 26% of its gap.", "Where W has a partly filled d or f shell, its levels are less sure, since r²SCAN misplaces such a shell. The spin isn't settled, since in the first supercell, with one unpaired electron the charge of +1 lies only about 0.08 eV higher than with three; and with no unpaired electrons the charge of 0 lies only about 0.04 eV higher than with four.", "With the Fermi level at the valence-band top, the formation energy is 10.60 eV at a charge of −2. By these runs that charge is never stable, and in a larger cell the defect may not keep it.", "The size correction reaches 2.9 eV in the first supercell, so the energy at a charge of +4 and +3 is less sure. HSE06 often makes so wide a gap too narrow, by a few tenths of an eV or, in the widest, by over 2 eV, so levels may lie further from one edge or both than is given, and one just inside the true gap may be missed. The edges' error also passes into the formation energies of charged states, and of those with a shallow or localised carrier.", "The chemical potentials rest on energies at 0 K in r²SCAN, by our DFT code, of the elements, the host and any competing phases, each relaxed within its symmetry and searched for lower magnetic states in small cells. Those phases were picked from lists of known and predicted crystals by earlier calculations and learned potentials' estimates, so one may have been missed. Unmeasured cells that seem to be only the host with a little of the guest weren't counted."], "on HSE06": ["Our DFT code then relaxed the perfect cell and twelve of the defect's structures in HSE06, on the same lattice. The perfect cell's atoms hardly moved. The valence-band top is the perfect cell's highest level, moved by HSE06's step from its k-point to the true top, and the gap of 2.4 eV is HSE06's by our DFT code.", "At each structure's end our DFT code searched for a lower electronic state, with the net spin free. The atoms were held in that search, so it can miss a state that is lower only once they have moved. For the states that count it found none more than 0.03 eV lower.", "With r²SCAN, VASP also relaxed the states that are stable or nearly so in a larger supercell, of 128 atoms whose images lie 16.0 Å apart, and corrected them likewise. That changed their energies by −0.01 eV at +3, +0.04 eV at +2, +0.08 eV at +1, +0.06 eV at 0 and −0.04 eV at −1. HSE06 wasn't run in that cell, and its energies at those charges are given the same changes. Any other charge takes the change of the nearest one that was repeated.", "As the Fermi level rises through the gap, the defect's charge goes from +2 to +1, then 0. (+2/+1) lies 1.14 eV above the valence-band top and 1.28 eV below the conduction-band bottom. (+1/0) lies 1.90 eV above the valence-band top and 0.52 eV below the conduction-band bottom. No negative state was found to be stable in the gap (though the crossing (0/−1) lies only 0.22 eV inside the conduction band).", "Counting from the valence-band top, the study from r²SCAN's energies, in the same gap, has (+2/+1) at 1.26 eV; (+1/0) at 1.97 eV.", "At a charge of +2, with two unpaired electrons and 77% of the atoms' spin on one W, it has 4 Se at 2.43 Å, where Zn had 4 Se at 2.45 Å. At a charge of +1, with three unpaired electrons and 76% of the atoms' spin on one W, it has 4 Se at 2.49 Å, where Zn had 4 Se at 2.45 Å. At a charge of 0, with four unpaired electrons and 75% of the atoms' spin on one W, it has 4 Se at 2.52 to 2.55 Å, where Zn had 4 Se at 2.45 Å.", "The defect's own relaxation in HSE06 gained 0.01 eV at +4, 0.01 eV at +3, 0.01 eV at +2, 0.00 eV at +1, 0.00 eV at 0, 0.01 eV at −1 and 0.05 eV at −2.", "At a charge of +2 the defect can capture an electron from the conduction-band bottom, which frees 1.28 eV. The atoms then move, by 3.7 amu^½ Å in mass-weighted distance, and give 0.38 eV to phonons, so the emission peaks at 0.91 eV. Of that relaxation, 0.07 eV is the correction for the cell's size, mostly for the ions' polarisation beyond it. The motion and its forces are only those within the cell. By the forces that set off that motion, the phonons' mean energy is 22 meV, and so the Huang–Rhys factor is 17. That makes the band 0.21 eV wide at half its height in the cold, and 0.34 eV at 300 K. The two states' parabolas cross 0.55 eV up, which is the classical barrier to capture without light. Any error in HSE06's gap passes into these energies. Stiff modes rule the phonons' mean energy, so the Huang–Rhys factor is a lower bound. This isn't the light of a transition within W's own d or f shells, which wasn't calculated. This hybrid's light, as it's calculated here, wasn't checked against measurement.", "Where W has a partly filled d or f shell, its levels are less sure, since its starting structures and spins come from semilocal functionals, and a hybrid too can misplace such a shell.", "HSE06 often makes so wide a gap too narrow, by a few tenths of an eV or, in the widest, by over 2 eV, so levels may lie further from one edge or both than is given, and one just inside the true gap may be missed."], "on DD-RSH-CAM": ["Our DFT code then relaxed the perfect cell and twelve of the defect's structures in DD-RSH-CAM, on the same lattice. The perfect cell's atoms hardly moved. The valence-band top is the perfect cell's highest level, moved by DD-RSH-CAM's step from its k-point to the true top, and the gap of 3.1 eV is DD-RSH-CAM's by our DFT code. DD-RSH-CAM's share of exact exchange falls from 100% at short range to 16% at long range, which is the inverse of the crystal's electronic permittivity, and is half way between at 0.4 Å.", "At each structure's end our DFT code searched for a lower electronic state, with the net spin free. The atoms were held in that search, so it can miss a state that is lower only once they have moved. At a charge of −2 the state that counts is that search's, with four unpaired electrons, and lies 1.15 eV below the state with no net spin from which the search began, which is part of its gain on relaxing.", "With r²SCAN, VASP also relaxed the states that are stable or nearly so in a larger supercell, of 128 atoms whose images lie 16.0 Å apart, and corrected them likewise. That changed their energies by −0.01 eV at +3, +0.04 eV at +2, +0.08 eV at +1, +0.06 eV at 0 and −0.04 eV at −1. DD-RSH-CAM wasn't run in that cell, and its energies at those charges are given the same changes. Any other charge takes the change of the nearest one that was repeated.", "As the Fermi level rises through the gap, the defect's charge goes from +2 to +1, then 0, then −1. (+2/+1) lies 1.35 eV above the valence-band top and 1.73 eV below the conduction-band bottom. (+1/0) lies 2.18 eV above the valence-band top and 0.90 eV below the conduction-band bottom. (0/−1) lies 2.95 eV above the valence-band top and 0.13 eV below the conduction-band bottom.", "Counting from the valence-band top, the study from r²SCAN's energies, in HSE06's gap of 2.4 eV, has (+2/+1) at 1.26 eV; (+1/0) at 1.97 eV. That puts (+2/+1) 1.16 eV and (+1/0) 0.46 eV below HSE06's conduction-band bottom.", "At a charge of +2, with two unpaired electrons and 79% of the atoms' spin on one W, it has 4 Se at 2.43 Å, where Zn had 4 Se at 2.45 Å. At a charge of +1, with three unpaired electrons and 77% of the atoms' spin on one W, it has 4 Se at 2.48 Å, where Zn had 4 Se at 2.45 Å. At a charge of 0, with four unpaired electrons and 76% of the atoms' spin on one W, it has 4 Se at 2.52 to 2.55 Å, where Zn had 4 Se at 2.45 Å. At a charge of −1, with five unpaired electrons and 73% of the atoms' spin on one W, it has 4 Se at 2.53 to 2.64 Å, where Zn had 4 Se at 2.45 Å, and lies 0.3 Å off the site.", "The defect's own relaxation in DD-RSH-CAM gained 0.01 eV at +4, 0.01 eV at +3, 0.02 eV at +2, 0.01 eV at +1, 0.01 eV at 0, 0.01 eV at −1 and 1.25 eV at −2.", "At a charge of +2 the defect can capture an electron from the conduction-band bottom, which frees 1.73 eV. The atoms then move, by 4.2 amu^½ Å in mass-weighted distance, and give 0.40 eV to phonons, so the emission peaks at 1.33 eV. Of that relaxation, 0.08 eV is the correction for the cell's size, mostly for the ions' polarisation beyond it. The motion and its forces are only those within the cell. By the forces that set off that motion, the phonons' mean energy is 22 meV, and so the Huang–Rhys factor is 18. That makes the band 0.22 eV wide at half its height in the cold, and 0.35 eV at 300 K. The two states' parabolas cross 1.1 eV up, which is the classical barrier to capture without light. Any error in DD-RSH-CAM's gap passes into these energies. Stiff modes rule the phonons' mean energy, so the Huang–Rhys factor is a lower bound. This isn't the light of a transition within W's own d or f shells, which wasn't calculated. This hybrid's light, as it's calculated here, wasn't checked against measurement.", "Where W has a partly filled d or f shell, its levels are less sure, since its starting structures and spins come from semilocal functionals, and a hybrid too can misplace such a shell."]}, "run_times": ["HSE06 single point, with a search for lower states, in our DFT code (54 atoms): 17 s on one H100.", "HSE06 relaxation, with a search for lower states, in our DFT code (54 atoms): 15 s on one H200.", "HSE06 band edges of the host in our DFT code (2 atoms): 7 s on 16 vCPUs (AMD EPYC).", "HSE06 relaxation, with a search for lower states, in our DFT code, 13 runs (54 atoms): 236 to 3,761 s each on 8 vCPUs (AMD EPYC, Intel Xeon).", "DD-RSH-CAM single point, with a search for lower states, in our DFT code (54 atoms): 27 s on one H200.", "DD-RSH-CAM relaxation, with a search for lower states, in our DFT code (54 atoms): 15 s on one H200.", "DD-RSH-CAM band edges of the host in our DFT code (2 atoms): 10 s on 16 vCPUs (AMD EPYC).", "DD-RSH-CAM relaxation, with a search for lower states, in our DFT code, 14 runs (54 atoms): 271 to 4,177 s each on 8 vCPUs (AMD EPYC, Intel Xeon).", "HSE06 single point, with a search for lower states, in our DFT code (54 atoms): 594 s on 8 vCPUs (AMD EPYC).", "DD-RSH-CAM single point, with a search for lower states, in our DFT code (54 atoms): 988 s on 8 vCPUs (AMD EPYC).", "HSE06 single point of a reference in our DFT code, 2 runs (1 to 2 atoms): 14 to 24 s each on 8 vCPUs (AMD EPYC).", "r²SCAN single point, with a search for lower states, in our DFT code, 4 runs (54 atoms): 35 to 257 s each on 8 vCPUs (AMD EPYC).", "r²SCAN single point of a reference in our DFT code, 2 runs (1 to 2 atoms): 4 to 8 s each on 8 vCPUs (AMD EPYC, Intel Xeon)."]}